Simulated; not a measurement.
{"formula": "BaCuSb", "space_group": "I4_1md", "property": "orbital make-up of the electronic states", "method": {"name": "r²SCAN+rVV10, with Löwdin's projections of the states", "program": "our DFT code", "known_error": "In our tests on 61 crystals, our DFT code and VASP agreed within 0.05 eV on a centre and 1 point on a share nine times in ten, but another choice of orbitals often changes a share by 10 to 60% of itself, and typically moves a centre by 0.1 eV, or by 0.3 for an early metal's d and 0.7 for a metal's p."}, "notes": ["Our DFT code projects the states on free atoms' orbitals, made orthogonal by Löwdin's method, and our own script averages over energy, so counts and shares are approximate.", "A shell's centre is the mean energy of the middle 80% of its filled states, over all its element's atoms, and its marks are the means around their 10% and 90% points. Its count includes its share of the bonds, so a formally empty shell has one too.", "Energies are from the valence-band top, and states are counted down to −12 eV, or −17 for Ba 5p, Sb 5s and Sb 5p. A shell may have gaps between its marks, so its centre is a mean and needn't be a level. Weight in a distant band can pull a mark far out, and the centre too.", "The shares of the highest filled and the lowest empty state are means over any states that are degenerate with them. Those within 0.3 eV can differ, since a flatter band nearby can outweigh that state.", "The rest of the states lies in shells that aren't named, such as most elements' outer s, or in no orbital, as between the atoms. Most metals' empty p shells aren't projected on, so their neighbours' counts and shares take in part of that weight.", "The empty d shell of Ba is projected on for the shares, and not for the counts.", "The d shell of Ba is wide enough to take in part of the neighbours' states, so its weight in the filled states can be too high.", "These states are calculated without spin–orbit coupling, which would split Ba 5p and Sb 5p."], "caution": "The crystal's structure or ground state is in some doubt; see the notes after the results.", "structure": {"cell": {"a": 4.653, "c": 15.781}, "sites": [["Ba", "4a", 0, 0, 0], ["Cu", "4a", 0, 0, 0.4142], ["Sb", "4a", 0, 0, 0.582]], "relaxed_in": "r²SCAN+rVV10", "starting_structure": "a calculated one from the Alexandria database"}, "values": {"filled_shells": {"Ba 5p": {"electrons_per_atom": 6.0, "centre_eV": -13.46, "lower_mark_eV": -13.7, "upper_mark_eV": -12.9}, "Cu 3d": {"electrons_per_atom": 9.8, "centre_eV": -2.64, "lower_mark_eV": -3.2, "upper_mark_eV": -1.8}, "Sb 5s": {"electrons_per_atom": 1.7, "centre_eV": -8.96, "lower_mark_eV": -9.7, "upper_mark_eV": -6.5}, "Sb 5p": {"electrons_per_atom": 4.6, "centre_eV": -2.07, "lower_mark_eV": -4.1, "upper_mark_eV": -0.5}}, "shares_within_0.3_eV_of_the_valence_band_top_percent": {"Sb 5p": 55, "Ba 5d": 21, "Cu 3d": 20, "the rest": 4}, "shares_within_0.3_eV_of_the_conduction_band_bottom_percent": {"Ba 5d": 60, "Sb 5p": 8, "Cu 3d": 2, "Sb 5s": 1, "the rest": 28}, "shares_of_the_highest_filled_state_percent": {"Sb 5p": 55, "Cu 3d": 20, "Ba 5d": 20, "the rest": 5}, "shares_of_the_lowest_empty_state_percent": {"Ba 5d": 47, "Sb 5s": 14, "Cu 3d": 7, "Sb 5p": 4, "the rest": 28}}, "ground_state": {"method": "r²SCAN+rVV10", "program": "our DFT code", "energy_above_hull_meV_per_atom": 40, "magnetic_order": "none"}, "notes_on_the_results": {"notes": ["The highest energy at which Ba 5p holds most of the states is −13.24 eV, and the next band begins 3.35 eV above that.", "The remaining notes are on the crystal's structure and ground state.", "The crystal lies 40 meV per atom above another structure of this formula, one from the Materials Project in space group P6_3/mmc.", "In r²SCAN+rVV10, a gap as narrow as this crystal's is often half the real one, or less."]}, "run_times": {"this_property": ["Our DFT code, r²SCAN+rVV10 single point with density of states, 2 runs (6 atoms, 7×7×7 k-mesh, 13×13×13 k-mesh for the density of states): 16 to 59 s each on 16 vCPUs.", "Of these, the runs added for the analysis of the shells (methods run: r²SCAN+rVV10) used 4.3 vCPU-minutes.", "Of these, the runs added for the analysis of the band edges (methods run: r²SCAN+rVV10) used 16 vCPU-minutes.", "A calculation may also rest on runs that weren't added for it."]}}